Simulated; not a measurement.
{"formula": "Au2HfTe3", "space_group": "P2_1/m", "property": "electric field gradients and quadrupole couplings", "method": {"name": "r²SCAN+rVV10", "program": "dft", "known_error": "These runs use's own PAW data, which differ from the ground state's."}, "notes": ["The gradients are for atoms at rest. Vzz is the tensor's principal value of largest size. A coupling is the size of eQVzz/h, for the isotope's tabulated quadrupole moment Q (Stone, IAEA, INDC(NDS)-0833, 2021). A site's number counts its element's sites in the structure's order.", "Spin–orbit coupling is left out, which can move the gradients at and beside Au, Hf and Te. In our tests it moved some heavy elements' by next to nothing, and Bi's in Bi₂Se₃ by over half."], "caution": "Some of these results are doubtful; see the notes after them.", "values": {"sites": {"Au1": {"Vzz_1e21_V_per_m2": 12.7, "asymmetry": 0.82, "Vzz_axis": "towards a neighbouring Te", "isotope": "197Au", "quadrupole_coupling_size_MHz": 168, "highest_NQR_line_MHz": 93.0}, "Au2": {"Vzz_1e21_V_per_m2": -6.28, "asymmetry": 0.52, "Vzz_axis": "along b", "isotope": "197Au", "quadrupole_coupling_size_MHz": 83.1, "highest_NQR_line_MHz": 43.4}, "Hf": {"Vzz_1e21_V_per_m2": -6.65, "asymmetry": 0.11, "isotope": "177Hf", "quadrupole_coupling_size_MHz": 542, "highest_NQR_line_MHz": 116}, "Te1": {"Vzz_1e21_V_per_m2": 26.6, "asymmetry": 0.98}, "Te2": {"Vzz_1e21_V_per_m2": 34.2, "asymmetry": 0.97}, "Te3": {"Vzz_1e21_V_per_m2": 32.5, "asymmetry": 0.62}}}, "structure": {"cell": {"a": 7.79, "b": 4.048, "c": 10.685, "beta": 103.71}, "sites": [["Au", "2e", 0.0639, 0.25, 0.4267], ["Au", "2e", 0.5957, 0.25, 0.0886], ["Hf", "2e", 0.2257, 0.25, 0.71], ["Te", "2e", 0.5864, 0.25, 0.8158], ["Te", "2e", 0.6922, 0.25, 0.4739], ["Te", "2e", 0.954, 0.25, 0.1637]], "relaxed_in": "r²SCAN+rVV10", "starting_structure": "a calculated one from the Alexandria database"}, "ground_state": {"method": "r²SCAN+rVV10", "program": "dft", "energy_above_hull_meV_per_atom": 66, "magnetic_order": "none"}, "notes_on_the_results": {"notes": ["By Löwdin's projections in the DFT code, Au1's d orbitals hold 9.67 electrons, and dxy + dx²−y² − (dxz + dyz)/2 − dz² is −0.05, with z along the axis of Vzz; Au2's d orbitals hold 9.69 electrons, and dxy + dx²−y² − (dxz + dyz)/2 − dz² is −0.03, with z along the axis of Vzz. These counts move charge from anions to cations, so they compare only between sites with like neighbours, and to about 0.03 electron. A positive imbalance makes Vzz more positive, but uneven p orbitals, which aren't counted, often outweigh it.", "The gradient at Au1 and Au2 is less sure than the known error says. Those of linear gold(I) were 11 to 38% too small, and those of square-planar gold(III) up to 1.9 mm/s off, most of all where the measured one is near zero.", "At Hf, Te1, Te2 and Te3, a coarser mesh of k-points may change the gradient by up to a quarter, or by 0.04 × 10²¹ V/m² where it is small.", "Where the asymmetry is near 1, Vzz's sign and axis say little.", "The remaining notes are on the crystal's structure and ground state.", "Another structure of this formula, one built by analogy with a form of Cu₂HfTe₃, in space group C2/m, lies 21 meV per atom below the crystal.", "The ground state's bands, in r²SCAN+rVV10, touch or overlap only slightly, and that functional can close a real gap."]}, "run_times": {"this_property": ["r²SCAN+rVV10 single point with electric field gradients (12 atoms, 528 k-points): 65 s on 16 vCPUs (Intel Xeon).", "r²SCAN+rVV10 single point with electric field gradients on a coarser k-mesh as a check (12 atoms, 280 k-points): 52 s on 4 vCPUs (Intel Xeon).", "r²SCAN+rVV10 single point (12 atoms, 280 k-points): 41 s on 16 vCPUs (Intel Xeon).", "Together these used 32 vCPU-minutes."]}}